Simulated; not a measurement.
{"material": "amorphous Ti₂Y₂O₇ on GaN", "family": "amorphous insulators on GaN and silicon carbide", "design": {"channel": "GaN", "host": "Y", "guest": "Ti", "share": 0.5, "nitrogen": 0}, "what": "one cell of amorphous Ti₂Y₂O₇", "formula": "Ti18Y18O63", "method": "Quenched from the melt with the learned potential PET-MAD, which also gave the vibrations, and relaxed with its cell in r²SCAN (our DFT code). The gap with vibrations is from one snapshot, so its difference from the gap at rest is noisy. A gap is at Γ. It passes over one filled level for every 20 anions, and up to as many empty ones that are spread over fewer than ten atoms. The optical permittivity is from r²SCAN in VASP.", "check_against_measurements": {"summary": "Barriers for holes were compared with 18 photoemission values from three groups, mostly of simple oxides on GaN. A change of insulator within one group's values was 0.63 eV off, against 1.03 eV for predicting no change, but among the metal oxides alone it was hardly better than predicting no change. Barriers for electrons failed the same check (1.6 eV off, no better than no change), and oxynitrides, the interface's own dipole and the other properties are unchecked.", "properties": {"barrier for holes": {"bar": "missed, with an error in a change of 0.63 eV, where 0.5 was allowed and predicting no change gives 1.03", "least_change_taken_as_resolved": "0.65 eV"}}, "failed": {"barrier for electrons": "an error in a change of 1.63 eV, against a bar of 0.50 and 1.60 for predicting no change"}}, "known_limit": "Against 12 measured cases on GaN and SiC, ten of this method's conduction edges were within about 0.8 eV, as often high as low. MgO's was about 3 eV too low, and that of an oxide of Al and Ti 1.5 eV too high. So a change in the barrier for electrons between insulators was no better than predicting none.", "caveats": ["By our own rule, a cell is partly crystallised if its cations' strongest Bragg peak is over half a perfect crystal's. Glassy ones have 0.15 to 0.4 of it, and some lie between.", "The hybrid's gaps of these glasses can miss those of real films by about 2 eV either way. Silica's is 9.9 eV against a measured 8.9 (Afanas'ev and Stesmans, 2000), and MgO's barriers on GaN are 2.3 eV for holes and 0.1 for electrons, against a measured 1.2 and 2.8 (Supardan and colleagues, 2019)."], "quench_ps": 13.8, "partly_crystallised": false, "density_g_cm3": 4.31, "optical_permittivity_zz": 4.113, "gap_ev": {"r2scan": 3.654, "hse06": 4.744, "dielectric_dependent_pbe0": 5.447, "dielectric_dependent_pbe0_with_vibrations": 5.186}, "cations": {"Ti": {"anions_around": 5.278, "median_bond_angstrom": 1.926}, "Y": {"anions_around": 6.889, "median_bond_angstrom": 2.334}}, "largest_force_left_ev_angstrom": 0.031, "structure_from_learned_potential": {"lattice_angstrom": [[11.027, 0.0, 0.0], [0.0, 11.027, 0.0], [0.0, 0.0, 11.027]], "sites_fractional": [["O", 0.4051, 0.1349, 0.0161], ["Ti", 0.5529, 0.4851, 0.9219], ["Ti", 0.9774, 0.5172, 0.962], ["O", 0.1227, 0.7995, 0.8438], ["O", 0.063, 0.6566, 0.0823], ["O", 0.0233, 0.103, 0.7594], ["O", 0.9149, 0.3835, 0.8859], ["Ti", 0.3663, 0.5036, 0.2832], ["O", 0.8642, 0.5485, 0.6228], ["O", 0.0999, 0.5556, 0.8597], ["Y", 0.571, 0.8073, 0.7632], ["O", 0.6126, 0.6454, 0.9043], ["O", 0.2614, 0.841, 0.4164], ["O", 0.2491, 0.2407, 0.8439], ["O", 0.8267, 0.2553, 0.5122], ["Ti", 0.7692, 0.6316, 0.5107], ["O", 0.4755, 0.3618, 0.3625], ["O", 0.7049, 0.9946, 0.1817], ["Y", 0.5993, 0.1263, 0.6783], ["O", 0.0947, 0.619, 0.3651], ["O", 0.0278, 0.3457, 0.4045], ["Ti", 0.593, 0.8837, 0.4827], ["O", 0.7445, 0.7282, 0.1329], ["O", 0.9653, 0.9085, 0.9984], ["Y", 0.3476, 0.8519, 0.2194], ["O", 0.8999, 0.1505, 0.9952], ["O", 0.2112, 0.0001, 0.8841], ["O", 0.8503, 0.4969, 0.3511], ["Y", 0.2532, 0.5597, 0.005], ["Y", 0.3065, 0.209, 0.1874], ["Ti", 0.0956, 0.8103, 0.0337], ["Y", 0.0398, 0.4952, 0.2357], ["O", 0.4894, 0.9125, 0.0939], ["O", 0.6478, 0.0939, 0.9358], ["O", 0.7509, 0.937, 0.4217], ["O", 0.3511, 0.389, 0.6019], ["O", 0.5262, 0.8402, 0.3474], ["Ti", 0.7517, 0.5729, 0.2316], ["O", 0.5847, 0.2967, 0.5799], ["O", 0.862, 0.5122, 0.1132], ["O", 0.7706, 0.2034, 0.7556], ["Y", 0.0176, 0.186, 0.5652], ["Ti", 0.7524, 0.7159, 0.9665], ["O", 0.4677, 0.8679, 0.5945], ["Y", 0.9811, 0.0497, 0.1519], ["Y", 0.0037, 0.6708, 0.7188], ["Ti", 0.5669, 0.3547, 0.2017], ["O", 0.8883, 0.1665, 0.2928], ["Y", 0.069, 0.2471, 0.9321], ["Y", 0.6803, 0.1219, 0.3373], ["O", 0.5959, 0.5275, 0.2326], ["Ti", 0.2668, 0.2668, 0.6741], ["O", 0.1566, 0.6355, 0.6045], ["O", 0.916, 0.7546, 0.5204], ["Y", 0.8363, 0.0138, 0.8533], ["Y", 0.0669, 0.8059, 0.3798], ["O", 0.7093, 0.3164, 0.2866], ["O", 0.8777, 0.6445, 0.8885], ["O", 0.1008, 0.4221, 0.0517], ["O", 0.3782, 0.562, 0.4498], ["Y", 0.1701, 0.4715, 0.4989], ["Ti", 0.4984, 0.4194, 0.5124], ["O", 0.5425, 0.1782, 0.196], ["Y", 0.7552, 0.3841, 0.6559], ["O", 0.1405, 0.8846, 0.1777], ["Ti", 0.3011, 0.8335, 0.8504], ["O", 0.7201, 0.8537, 0.8947], ["Y", 0.7524, 0.2754, 0.9411], ["Ti", 0.7596, 0.8529, 0.2592], ["O", 0.7467, 0.7007, 0.3524], ["Ti", 0.5594, 0.0507, 0.073], ["Ti", 0.8567, 0.9019, 0.571], ["Ti", 0.0982, 0.9503, 0.7538], ["O", 0.1334, 0.1676, 0.105], ["O", 0.621, 0.3845, 0.0434], ["O", 0.2791, 0.7732, 0.0041], ["O", 0.3279, 0.6327, 0.1923], ["Ti", 0.3465, 0.0976, 0.8686], ["O", 0.5518, 0.0567, 0.4845], ["O", 0.4035, 0.3933, 0.1485], ["Y", 0.3237, 0.7234, 0.5658], ["O", 0.6821, 0.7541, 0.5853], ["O", 0.4359, 0.9416, 0.8436], ["O", 0.7198, 0.9669, 0.6699], ["O", 0.2225, 0.9075, 0.6584], ["Ti", 0.8671, 0.3159, 0.3663], ["O", 0.6404, 0.5184, 0.5323], ["O", 0.1156, 0.3397, 0.6553], ["O", 0.398, 0.4825, 0.9006], ["O", 0.9823, 0.9899, 0.5145], ["O", 0.3297, 0.051, 0.2979], ["O", 0.6355, 0.4032, 0.8109], ["O", 0.4025, 0.1431, 0.7097], ["Y", 0.3401, 0.0172, 0.4924], ["O", 0.2168, 0.16, 0.5507], ["O", 0.2291, 0.4158, 0.3017], ["O", 0.9159, 0.8759, 0.2586], ["O", 0.3825, 0.7182, 0.7678], ["O", 0.9397, 0.8753, 0.7266]]}, "structure_after_r2scan": {"lattice_angstrom": [[10.989, 0.151, -0.155], [0.151, 11.072, -0.073], [-0.155, -0.073, 10.991]], "sites_fractional": [["O", 0.4034, 0.1385, 0.0141], ["Ti", 0.5516, 0.489, 0.9158], ["Ti", 0.9786, 0.5154, 0.9582], ["O", 0.1295, 0.7972, 0.8444], ["O", 0.0653, 0.6546, 0.0784], ["O", 0.0233, 0.1011, 0.7588], ["O", 0.9098, 0.3825, 0.8828], ["Ti", 0.3616, 0.5039, 0.2893], ["O", 0.87, 0.5447, 0.6212], ["O", 0.1007, 0.548, 0.8592], ["Y", 0.5738, 0.8089, 0.76], ["O", 0.6169, 0.645, 0.9008], ["O", 0.2609, 0.8415, 0.4153], ["O", 0.2446, 0.2364, 0.8397], ["O", 0.8308, 0.2609, 0.5141], ["Ti", 0.7732, 0.6245, 0.506], ["O", 0.4813, 0.37, 0.36], ["O", 0.7029, 0.0008, 0.1857], ["Y", 0.5994, 0.1296, 0.6774], ["O", 0.0912, 0.6179, 0.3649], ["O", 0.0255, 0.3527, 0.3965], ["Ti", 0.5937, 0.882, 0.4811], ["O", 0.7407, 0.7352, 0.1318], ["O", 0.9679, 0.9089, 0.9965], ["Y", 0.3471, 0.8518, 0.2194], ["O", 0.901, 0.1503, 0.9973], ["O", 0.2141, 0.9966, 0.8845], ["O", 0.8396, 0.5027, 0.3561], ["Y", 0.2549, 0.5508, 0.0148], ["Y", 0.3076, 0.2102, 0.1891], ["Ti", 0.0981, 0.8069, 0.0329], ["Y", 0.0359, 0.493, 0.236], ["O", 0.4875, 0.9189, 0.0979], ["O", 0.6474, 0.0957, 0.9378], ["O", 0.7496, 0.9387, 0.4218], ["O", 0.352, 0.3814, 0.5978], ["O", 0.5191, 0.8397, 0.348], ["Ti", 0.7476, 0.5808, 0.2286], ["O", 0.5919, 0.2957, 0.5747], ["O", 0.8592, 0.5185, 0.1115], ["O", 0.771, 0.2012, 0.7582], ["Y", 0.0178, 0.1789, 0.5642], ["Ti", 0.7548, 0.7151, 0.9661], ["O", 0.4691, 0.8696, 0.5924], ["Y", 0.9862, 0.0495, 0.154], ["Y", 0.0065, 0.6695, 0.7191], ["Ti", 0.564, 0.3597, 0.1971], ["O", 0.8923, 0.1646, 0.3001], ["Y", 0.0671, 0.2421, 0.9317], ["Y", 0.6779, 0.1266, 0.3431], ["O", 0.595, 0.5312, 0.2262], ["Ti", 0.2662, 0.2654, 0.6717], ["O", 0.1593, 0.6377, 0.6053], ["O", 0.9165, 0.7491, 0.5215], ["Y", 0.8361, 0.0117, 0.8547], ["Y", 0.0665, 0.8048, 0.3853], ["O", 0.7104, 0.3162, 0.2789], ["O", 0.8806, 0.6455, 0.8852], ["O", 0.0998, 0.4188, 0.053], ["O", 0.3776, 0.5611, 0.4565], ["Y", 0.169, 0.4712, 0.5006], ["Ti", 0.5009, 0.4215, 0.5149], ["O", 0.5373, 0.1832, 0.1979], ["Y", 0.7618, 0.3841, 0.6629], ["O", 0.1409, 0.8839, 0.1769], ["Ti", 0.3066, 0.8299, 0.8586], ["O", 0.722, 0.853, 0.8954], ["Y", 0.7504, 0.274, 0.9431], ["Ti", 0.7618, 0.8577, 0.2595], ["O", 0.7439, 0.7073, 0.3505], ["Ti", 0.5582, 0.0537, 0.0743], ["Ti", 0.8549, 0.8965, 0.5739], ["Ti", 0.0997, 0.9472, 0.7527], ["O", 0.1345, 0.1653, 0.1052], ["O", 0.614, 0.3857, 0.0388], ["O", 0.2847, 0.768, 0.0099], ["O", 0.3222, 0.6335, 0.2008], ["Ti", 0.3471, 0.0941, 0.8659], ["O", 0.5509, 0.0565, 0.4839], ["O", 0.3957, 0.4, 0.1461], ["Y", 0.3238, 0.7254, 0.5681], ["O", 0.6875, 0.755, 0.5821], ["O", 0.4382, 0.9392, 0.8467], ["O", 0.7201, 0.9668, 0.6714], ["O", 0.22, 0.9066, 0.6546], ["Ti", 0.866, 0.3174, 0.3663], ["O", 0.6408, 0.5199, 0.537], ["O", 0.1131, 0.3392, 0.6486], ["O", 0.3955, 0.4896, 0.8959], ["O", 0.9803, 0.983, 0.5202], ["O", 0.3275, 0.0521, 0.2973], ["O", 0.6293, 0.401, 0.8058], ["O", 0.4029, 0.1401, 0.709], ["Y", 0.3412, 0.0153, 0.4908], ["O", 0.2149, 0.1571, 0.5484], ["O", 0.2282, 0.4142, 0.305], ["O", 0.9182, 0.8793, 0.2593], ["O", 0.3892, 0.7207, 0.7673], ["O", 0.9405, 0.8722, 0.7295]]}, "run_times": ["r²SCAN and HSE06 on the channel's crystal in our DFT code (4 atoms): 11 s on 16 vCPUs (Intel Xeon).", "melt, quench and vibrations of the glass with PET-MAD, 6 runs (99 atoms): 2,020 to 2,360 s each on 4 vCPUs (AMD EPYC).", "r²SCAN relaxation of the glass in our DFT code, 6 runs (99 atoms): 101 to 805 s each on 16 vCPUs (AMD EPYC, Intel Xeon).", "levels of the glass in our DFT code, once with HSE06 and twice with dielectric-dependent PBE0, 6 runs (99 atoms): 215 to 1,195 s each on 16 vCPUs (AMD EPYC, Intel Xeon).", "melt and quench of the insulator on the channel with PET-MAD, 10 runs (287 atoms): 691 to 1,631 s each on 16 vCPUs (AMD EPYC, Intel Xeon).", "r²SCAN relaxation of the stack in our DFT code, 10 runs (377 atoms): 365 to 616 s each on 16 vCPUs (AMD EPYC, Intel Xeon)."]}